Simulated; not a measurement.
{"formula": "Sr3La2CoFe4O15", "space_group": "R-3m", "property": "orbital make-up of the electronic states", "method": {"name": "r²SCAN+U (U = 2.3 eV on Co and 2.5 eV on Fe), with Löwdin's projections of the states", "program": "our DFT code", "known_error": "In our tests on eleven compounds of Cr to Ni, VASP's U, which acts on other orbitals than our DFT code's, gave the d states 1 to 9 points more of the valence edge, in one made the lowest empty state another band's, and moved the d states' centre up by up to 0.4 eV and the anion's p down by up to 0.6 in the five where those were compared, while another choice of orbitals often changes a share by 10 to 60% of itself."}, "notes": ["Our DFT code projects the states on free atoms' orbitals, made orthogonal by Löwdin's method, and our own script averages over energy, so counts and shares are approximate.", "A shell's centre is the mean energy of the middle 80% of its filled states, over all its element's atoms, and its marks are the means around their 10% and 90% points. Its count includes its share of the bonds, so a formally empty shell has one too.", "What a shell has below the lowest energy that is counted, as in the 2s bands of N, O and F, is left out, so its count can be short.", "Energies are from the Fermi level, and states are counted down to −12 eV. A shell may have gaps between its marks, so its centre is a mean and needn't be a level. Weight in a distant band can pull a mark far out, and the centre too.", "The U lowers the filled states of the shell that it acts on and raises the empty ones, so these figures depend on its size.", "Densities of states are of both spins, and are converged to about 5%, except beside narrow peaks and in dips. Those at the Fermi level are averaged over about 0.1 eV, so beside a steep edge they take in its tail.", "The rest of the states lies in shells that aren't named, such as most elements' outer s, or in no orbital, as between the atoms. Most metals' empty p shells aren't projected on, so their neighbours' counts and shares take in part of that weight.", "The empty d shell of Sr is projected on for the shares, and not for the counts.", "The d shells of Sr and La are wide enough to take in part of the neighbours' states, so their weight in the filled states and at the Fermi level can be too high.", "The f shell of La is empty in the free atom, so its count is mixed in from other states, and its weight in the filled states and at the Fermi level depends much on the projection.", "The remaining notes are on the crystal's structure and ground state.", "r²SCAN+U can choose the wrong magnetic order, or give one to a crystal that really has none."], "caution": "The crystal's structure or ground state is in some doubt; see the notes after the results.", "structure": {"cell": {"a": 5.464, "c": 33.501}, "sites": [["Sr", "3a", 0, 0, 0], ["Sr", "6c", 0, 0, 0.1989], ["La", "6c", 0, 0, 0.4019], ["Co", "3b", 0, 0, 0.5], ["Fe", "6c", 0, 0, 0.1012], ["Fe", "6c", 0, 0, 0.3], ["O", "9e", 0.5, 0, 0], ["O", "18h", 0.1629, 0.8371, 0.5347], ["O", "18h", 0.1665, 0.8335, 0.733]], "relaxed_in": "r²SCAN+U (U = 2.3 eV on Co and 2.5 eV on Fe)", "starting_structure": "a calculated one from the Materials Project"}, "values": {"filled_shells": {"La 5d": {"electrons_per_atom": 1.1, "centre_eV": -3.45, "lower_mark_eV": -5.9, "upper_mark_eV": -1.9}, "La 4f": {"electrons_per_atom": 0.2, "centre_eV": -2.51, "lower_mark_eV": -5.1, "upper_mark_eV": -1.3}, "Co 3d": {"electrons_per_atom": 6.9, "centre_eV": -4.01, "lower_mark_eV": -6.2, "upper_mark_eV": -1.2}, "Fe 3d": {"electrons_per_atom": 5.6, "centre_eV": -6.38, "lower_mark_eV": -7.8, "upper_mark_eV": -2.7}, "O 2p": {"electrons_per_atom": 5.1, "centre_eV": -3.09, "lower_mark_eV": -6.0, "upper_mark_eV": -1.3}}, "states_at_the_fermi_level_per_eV_per_atom": 0.096, "mean_states_per_eV_per_atom_in_ranges_from_the_fermi_level": {"−1.5 to 0 eV": 0.36, "−0.3 to 0 eV": 0.093, "0 to 0.3 eV": 0.095, "0 to 1.5 eV": 0.15}, "shares_at_the_fermi_level_percent": {"O 2p": 69, "Fe 3d": 19, "Co 3d": 6, "the rest": 5}, "states_at_the_fermi_level_per_eV_per_atom_of_its_element": {"Sr 4d": 0.001, "La 5d": 0.001, "La 4f": 0.002, "Co 3d": 0.15, "Fe 3d": 0.11, "O 2p": 0.11}}, "ground_state": {"method": "r²SCAN+U", "program": "our DFT code", "energy_above_hull_meV_per_atom": 8, "magnetic_order": "ferromagnetic"}, "notes_on_the_results": {"notes": ["Within 1.5 eV of the Fermi level the density of states, per eV and atom and averaged over about 0.1 eV, is highest (0.86) at the lower end of that range. Within 1.5 eV of the Fermi level it is lowest (0.070) at +0.30 eV.", "The remaining notes are on the crystal's structure and ground state.", "The Co and Fe ions lie on a symmetry axis and, by a rough count from the net moment, may have their d level partly filled, and no run started from a Jahn–Teller distortion that alternates from ion to ion. So r²SCAN+U could have missed a gap that needs such a distortion, or an order of the orbitals or charges.", "The electrons with a U may settle in several states, and this is the lowest that a search found in this cell.", "The crystal comes out as a metal with its U, which suits insulators: a U favours moments, and an order of charges or orbitals that would open a gap can be missed."]}, "run_times": {"this_property": ["Our DFT code, r²SCAN+U single point with density of states, 2 runs (25 atoms, 8×8×8 k-mesh, 14×14×14 k-mesh for the density of states, spin-polarised): 3.5 to 12 min each on 16 vCPUs (AMD EPYC).", "Of these, the runs added for the analysis of the shells (methods run: r²SCAN+U) used 3.1 vCPU-hours.", "Of these, the runs added for the analysis of the Fermi level (methods run: r²SCAN+U) used 57 vCPU-minutes.", "A calculation may also rest on runs that weren't added for it."]}}